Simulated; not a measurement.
{"formula": "V5S4", "space_group": "I4/m", "property": "dilute substitutional solute", "of": {"solute": "Zn"}, "method": {"name": "r²SCAN supercell, relaxed in a fixed cell and corrected for its strain", "program": "dft", "known_error": "In pure non-magnetic metals, plain r²SCAN missed 22 measured heats of solution by 0.13 eV on average and up to 0.5, 32 changes of volume by 0.6 Å³ and up to 3.8, with transition metals' the worst, and 18 bindings with a vacancy by 0.07 eV and up to 0.2, and all three heats at saturation were 0.3 to 0.7 eV too high; no compound was checked; no magnet was checked in this functional."}, "notes": ["One atom of Zn took the place of one of S or V in an antiferromagnetic supercell of 54 atoms that repeats every 9.6 Å, and the atoms were relaxed in the fixed cell. Each of three unlike sites was calculated.", "An element's sites are numbered in the order in which the structure lists them.", "The remaining notes are on the crystal's structure and ground state.", "r²SCAN can give a metal moments that are too large, or that the real one lacks, and can choose the wrong order."], "values": {"replaces": "S", "heat_of_solution_from_its_element_eV": 0.82, "chemical_potential_of_the_replaced_atom_for_that_heat_from_its_element_eV": -2.64, "heat_of_solution_at_saturation_eV": 1.01, "change_of_volume_Å3_per_solute_atom": 0.2}, "structure": {"cell": {"a": 9.061, "c": 3.248}, "sites": [["V", "2a", 0, 0, 0], ["V", "8h", 0.3017, 0.3799, 0], ["S", "8h", 0.0641, 0.2697, 0]], "relaxed_in": "r²SCAN", "starting_structure": "a measured one from the Crystallography Open Database"}, "ground_state": {"method": "r²SCAN", "program": "dft", "energy_above_hull_meV_per_atom": 96, "magnetic_order": "antiferromagnetic"}, "notes_on_the_results": {"notes": ["Its heat of solution on S is 0.82 eV, counted from hcp Zn (space group P6_3/mmc). By these energies the host lies above a mixture of other phases, and so can't grow in equilibrium. The conditions that those would set stand in for its growth, with a chemical potential, counted from the element at 0 K, of −2.64 eV for S. The heat would be 1.65 eV on V1 and 1.83 eV on V2. At saturation the heat on S is 1.01 eV, with chemical potentials, counted from the elements at 0 K, of −0.19 eV for Zn and −2.64 eV for S, in equilibrium with elemental V, solid VS from the Materials Project and solid V₂Zn from Alexandria. That heat depends on how stable solid V₂Zn really is, for which only a predicted structure was used. The higher the heat at saturation, the less dissolves. The host lies 96 meV per atom above its competing phases of other formulas, and is taken as level with them for the chemical potentials, which is a convention: setting them by the host and some of those phases could move a heat by many times that much.", "With the Zn on S, relaxing moves the nearest atoms: 6 V by between 0.05 Å inwards and 0.16 Å outwards. The Zn ends 0.27 Å off the site, and as nearest neighbours has 6 V at 2.49 to 2.71 Å. By the cell's stress and the host's bulk modulus, each atom of Zn would hardly change the crystal's volume, by 0.2 Å³. The Zn itself has next to no moment. The cell has a net moment of 0.29 μB.", "On V1 the Zn would change the volume by +9.2 Å³, and has 4 S at 2.60 Å and 8 V at 2.66 Å. On V2 it would change the volume by +12.5 Å³, and has 5 S at 2.38 to 2.54 Å and 2 V at 2.67 Å.", "No site between the atoms was calculated. Each cell was relaxed again after the Zn had been pushed 0.3 Å off its place, so that no symmetry could hold it. That gained no more than 0.02 eV. A lower form may still have been missed. Zero-point motion and the entropy of vibrations are left out."]}, "run_times": {"this_property": ["Choice of a supercell: 3 s on 16 vCPUs (Intel Xeon).", "r²SCAN single point (18 atoms, 630 k-points, spin-polarised): 46 s on 16 vCPUs (AMD EPYC).", "r²SCAN single point, 5 runs (spin-polarised): from 61 s (18 atoms, 630 k-points) to 9.1 min (54 atoms, 210 k-points) on 16 vCPUs (AMD EPYC), summing to 24 min.", "r²SCAN relaxation in a fixed cell, 9 runs (54 atoms, 3×3×3 k-mesh, spin-polarised): from 81 s (5 steps) to 3.3 min (7 steps) on 16 vCPUs (AMD EPYC), summing to 22 min.", "Together these used 13 vCPU-hours.", "Its runs, timed or not, include those on the perfect crystal, but not any shared ones behind its elements' energies and its competing phases."]}}